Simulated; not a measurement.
{"formula": "Sr2ScNbO6", "space_group": "P2_1/c", "property": "refractive index and optical absorption", "method": {"name": "r²SCAN by independent particles, moved to HSE06's gap, without excitons, local fields, phonons or spin–orbit coupling", "program": "dft", "known_error": "In our tests on 54 crystals with direct gaps over 1.2 eV, it missed the refractive index measured below the gap by 3% on average, while Abbe numbers were about a quarter too high, and absorption near the edge was often only half the measured."}, "notes": ["The onsets share the error of HSE06's gap. In our tests on 35 oxides of early transition metals to which it gave over 4 eV, HSE06's gap was always wider than the measured one, mostly an edge of absorption, by 1.0 eV on average.", "The remaining notes are on the crystal's structure and ground state.", "In a wide-gap oxide of Ti, V, Nb, Ta, Mo or W, the gap in r²SCAN is typically 0 to 15% below the measured edge of absorption, by our tests."], "values": {"refractive_index_at_long_wavelengths": 2.06, "electronic_permittivity": 4.23, "refractive_index_at_589_nm": 2.11, "birefringence_at_long_wavelengths": 0.009, "birefringence_at_589_nm": 0.01, "abbe_number": 29, "onset_of_direct_absorption_at_1_per_μm_eV": 4.79, "onset_above_band_gap_eV": 0.2, "onset_of_direct_absorption_at_10_per_μm_eV": 5.02, "direct_absorption_at_589_nm_per_μm": 0, "efficiency_of_an_ideal_solar_cell_0.5_μm_thick_by_direct_absorption_percent": 0.0}, "structure": {"cell": {"a": 5.702, "b": 5.706, "c": 9.861, "beta": 125.27}, "sites": [["Sr", "4e", 0.2541, 0.0212, 0.7499], ["Sc", "2a", 0, 0, 0], ["Nb", "2d", 0.5, 0, 0.5], ["O", "4e", 0.1962, 0.0102, 0.2567], ["O", "4e", 0.2613, 0.7166, 0.0313], ["O", "4e", 0.3163, 0.229, 0.032]], "relaxed_in": "r²SCAN", "starting_structure": "a calculated one from the Materials Project"}, "ground_state": {"method": "r²SCAN", "program": "dft", "energy_above_hull_meV_per_atom": 0, "magnetic_order": "none"}, "notes_on_the_results": {"notes": ["Every transition is moved up by 1.06 eV, which makes the least direct gap 4.61 eV, as in HSE06. The band gap in HSE06 is 4.58 eV, and without phonons nothing is absorbed between the two.", "The transition across r²SCAN's least direct gap, at Γ, is forbidden or nearly so: its Kane energy 2|p|²/m is under 0.01 eV. The first transition at that point whose mean Kane energy is 1 eV or more lies 0.21 eV higher.", "The polarisations' onsets lie close together: their spread, from where one reaches 1 per μm to where all do, is 0.02 eV.", "Up to 12 eV, the mean ε₂, smoothed by 0.1 eV, has peaks of 6.4 at 6.2 eV, 5.1 at 7.6 eV and 5.6 at 9.7 eV."]}, "run_times": {"this_property": ["HSE06 single point with band energies (20 atoms, 24 k-points, bands at 6 k-points): 29 s on 16 vCPUs (AMD EPYC).", "r²SCAN single point with independent-particle optics, 2 runs (20 atoms, 72 k-points): 21 s (1 k-point for the optics, 74 empty bands) and 9.9 min (98 empty bands, k·p interpolation between the k-points) on 4 vCPUs (AMD EPYC).", "Together these used 49 vCPU-minutes."]}}